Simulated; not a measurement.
{"material": "amorphous Nb₅₃Ba₂₇Si₂₀ oxide", "family": "optical oxide films and glasses", "design": {"base": "Nb", "second": "Si", "second_percent": 20, "third": "Ba", "third_percent": 27, "fourth": null, "fourth_percent": 0}, "nominal_atomic_percent": {"Ba": 9.02, "Nb": 17.7, "O": 66.61, "Si": 6.68}, "method": "One cell of this glass, which learned potentials quenched from the melt and DFT then relaxed. One cell's values scatter about the glass's. Springs kept the hot anions from pairing. So fast a quench leaves more disorder than a real glass has, and the composition may really crystallise or unmix. VASP then calculated the cells in r²SCAN+rVV10 at one k-point, without spin. A cell counts as relaxed if no force is over 0.15 eV/Å. A learned potential proposes how the ions follow a strain or a field, and directions in which it slides are pinned. That can leave one cell's modulus a fifth too high. The moduli are Voigt's averages, an upper bound. Neighbours are counted within 1.32 times the cation's usual distance to its three nearest anions, and their means are over the cations. The mean bond length averages each kind of bond's median. The formation energy is from the elements' crystals and molecules, whose runs had their own cutoff and k-meshes, with no correction. The electrons' responses are plain r²SCAN's. The spectrum is of independent electrons on a finer mesh, with the empty bands raised by HSE06's shift. Tauc's line is fitted where α is 30,000 to 200,000 per cm, and no gap is given where it ends well below the cells' lowest transitions. The index is at 633 nm, from ε∞ in a finite field, with that spectrum's dispersion.", "check_against_measurements": {"summary": "Against measurements on dense films and bulk glasses of oxides and oxynitrides, this method's mean error, and its root-mean-square error in a change, were: density 1% low and 5% (45 cases); Young's modulus 18% low and 21% (29 cases); index 1% high and 3% (34 cases); dielectric constant κ 3% low and 37% (76 cases); Tauc gap 13% low and 23% (31 cases, and 1 with no value). Over amorphous materials of all sorts, they were 1% high and 2% for 50 bond lengths, and 1% high and 13% for 53 coordination numbers. No formation energy or thermal conductivity was compared.", "properties": {"density": {"bar": "met", "least_change_taken_as_resolved": "12%"}, "Young's modulus": {"bar": "missed, with an error in a change of 21% (23% among films), against a bar of 11% and 64% for predicting no change", "least_change_taken_as_resolved": "26%"}, "refractive index": {"bar": "missed, with an error in a change of 4.1% among films, against a bar of 3.5% and 19% for predicting no change", "least_change_taken_as_resolved": "7%"}, "dielectric constant κ": {"bar": "missed, with an error in a change of 37% (45% among films), against a bar of 15% and 90% for predicting no change", "least_change_taken_as_resolved": "57%"}, "Tauc gap": {"bar": "missed, with an error in a change of 23%, against a bar of 9% and 39% for predicting no change", "least_change_taken_as_resolved": "26%"}, "mean bond length": {"bar": "missed, with an error in a change of 2.7% among films, against a bar of 2% and 22% for predicting no change", "least_change_taken_as_resolved": "4%"}, "mean coordination number": {"bar": "missed, with an error in a change of 13% (15% among films), against a bar of 10% and 69% for predicting no change", "least_change_taken_as_resolved": "17%"}}}, "atoms_in_the_cell": {"Ba": 9, "Nb": 18, "O": 68, "Si": 7}, "density_g_per_cm3": 4.316, "youngs_modulus_gpa": 50.631, "mean_coordination": 5.647, "mean_bond_length_angstrom": 2.193, "formation_energy_ev_per_atom": -3.043, "static_dielectric_constant": 13.231, "refractive_index": 1.881, "tauc_gap_ev": 4.593, "bulk_modulus_gpa": 51.182, "shear_modulus_gpa": 18.961, "electronic_dielectric_constant": 3.416, "hse06_gap_between_levels_at_gamma_ev": 4.438, "failures": [], "structure_from_the_learned_potential": {"cubic_cell_side_angstrom": 11.703, "positions_angstrom": {"Ba": [[5.756, 11.574, 3.83], [7.581, 9.455, 0.874], [4.473, 5.593, 6.949], [6.12, 5.08, 11.189], [9.338, 1.184, 10.761], [1.94, 6.366, 2.326], [1.746, 0.618, 6.107], [5.149, 1.484, 7.908], [10.807, 3.148, 4.094]], "Nb": [[10.236, 8.543, 3.563], [1.321, 0.935, 2.334], [7.71, 9.084, 9.171], [9.812, 5.981, 10.219], [8.078, 4.424, 7.567], [11.368, 9.46, 7.287], [3.556, 3.245, 4.425], [6.983, 3.912, 4.035], [5.12, 9.723, 7.006], [8.518, 5.953, 2.188], [5.822, 1.333, 0.268], [1.265, 1.683, 9.664], [8.446, 11.218, 6.938], [7.487, 7.816, 6.084], [0.378, 6.068, 6.952], [2.238, 5.514, 9.841], [5.51, 7.282, 2.993], [0.51, 3.761, 0.263]], "O": [[11.301, 5.0, 5.832], [6.383, 8.129, 7.82], [2.122, 2.363, 1.0], [2.559, 1.681, 8.38], [10.931, 7.383, 11.123], [11.052, 1.818, 6.16], [8.336, 5.005, 9.497], [6.741, 10.902, 7.87], [3.958, 8.23, 6.519], [1.668, 3.526, 10.102], [4.276, 10.308, 8.685], [7.527, 7.54, 2.486], [1.794, 6.927, 5.825], [6.436, 6.809, 4.969], [5.491, 9.074, 2.776], [8.138, 6.208, 7.03], [4.387, 11.055, 6.077], [7.933, 3.745, 5.718], [11.414, 9.49, 4.973], [7.089, 2.412, 11.236], [8.022, 0.053, 5.328], [0.495, 8.654, 2.833], [10.912, 5.934, 8.745], [8.529, 10.46, 10.065], [6.053, 9.349, 10.371], [5.211, 0.231, 10.505], [1.218, 11.234, 3.721], [5.24, 4.239, 4.797], [4.16, 1.826, 5.412], [8.865, 1.166, 7.894], [11.311, 1.251, 2.189], [4.009, 5.606, 9.68], [1.055, 9.303, 11.414], [8.704, 9.21, 7.454], [4.643, 6.751, 1.51], [8.813, 4.385, 3.206], [10.699, 4.521, 11.125], [6.871, 0.182, 1.192], [11.076, 7.643, 6.794], [0.278, 4.224, 1.988], [8.976, 8.181, 4.946], [9.757, 3.482, 7.844], [0.016, 2.007, 11.312], [10.175, 6.821, 2.72], [2.577, 4.238, 5.498], [9.52, 9.771, 2.542], [4.553, 3.081, 0.03], [6.498, 9.442, 5.631], [2.027, 11.225, 1.21], [11.354, 9.128, 9.183], [1.727, 11.675, 10.37], [6.365, 3.893, 7.986], [6.788, 2.306, 3.363], [3.601, 9.979, 11.23], [1.942, 2.085, 3.725], [2.447, 9.2, 4.552], [1.555, 7.314, 9.806], [11.341, 1.502, 8.712], [10.404, 11.036, 6.967], [8.445, 7.629, 9.989], [4.465, 1.416, 1.826], [1.346, 9.954, 7.13], [3.628, 3.91, 2.499], [6.606, 5.267, 2.59], [8.576, 5.801, 0.381], [1.807, 5.211, 8.014], [1.744, 5.318, 0.029], [3.838, 7.032, 4.174]], "Si": [[2.093, 10.534, 11.476], [1.015, 9.669, 3.983], [10.28, 1.986, 7.513], [4.792, 10.348, 10.204], [2.981, 7.868, 5.279], [3.662, 2.785, 1.345], [0.344, 8.274, 10.378]]}}, "structure_relaxed_by_dft": {"cubic_cell_side_angstrom": 11.728, "positions_angstrom": {"Ba": [[5.781, 11.582, 3.843], [7.649, 9.485, 0.876], [4.483, 5.6, 6.96], [6.144, 5.092, 11.22], [9.363, 1.198, 10.754], [1.973, 6.38, 2.328], [1.742, 0.634, 6.116], [5.162, 1.473, 7.906], [10.84, 3.167, 4.095]], "Nb": [[10.268, 8.558, 3.592], [1.328, 0.939, 2.334], [7.722, 9.09, 9.197], [9.832, 6.002, 10.231], [8.084, 4.439, 7.593], [11.399, 9.48, 7.285], [3.572, 3.246, 4.432], [6.998, 3.927, 4.045], [5.122, 9.734, 7.036], [8.558, 5.963, 2.191], [5.822, 1.33, 0.285], [1.276, 1.705, 9.674], [8.451, 11.232, 6.961], [7.509, 7.837, 6.103], [0.37, 6.08, 6.965], [2.251, 5.54, 9.868], [5.538, 7.292, 3.001], [0.518, 3.777, 0.254]], "O": [[11.319, 5.001, 5.848], [6.38, 8.155, 7.844], [2.124, 2.372, 1.001], [2.567, 1.697, 8.382], [10.941, 7.41, 11.141], [11.044, 1.81, 6.15], [8.355, 5.003, 9.518], [6.752, 10.923, 7.9], [3.961, 8.241, 6.543], [1.679, 3.542, 10.117], [4.29, 10.322, 8.712], [7.554, 7.544, 2.463], [1.8, 6.926, 5.829], [6.471, 6.829, 4.969], [5.528, 9.085, 2.788], [8.121, 6.231, 7.069], [4.38, 11.066, 6.104], [7.94, 3.778, 5.731], [11.452, 9.52, 4.993], [7.102, 2.401, 11.287], [8.024, 0.062, 5.356], [0.506, 8.659, 2.858], [10.92, 5.966, 8.745], [8.554, 10.473, 10.073], [6.07, 9.37, 10.404], [5.212, 0.221, 10.545], [1.223, 11.256, 3.72], [5.246, 4.258, 4.796], [4.184, 1.824, 5.42], [8.892, 1.155, 7.922], [11.342, 1.271, 2.201], [4.026, 5.634, 9.698], [1.024, 9.357, 11.419], [8.704, 9.218, 7.475], [4.655, 6.759, 1.521], [8.828, 4.377, 3.199], [10.748, 4.553, 11.122], [6.844, 0.157, 1.214], [11.105, 7.657, 6.778], [0.273, 4.243, 1.981], [8.994, 8.226, 4.972], [9.762, 3.486, 7.852], [0.014, 2.027, 11.316], [10.2, 6.828, 2.759], [2.582, 4.226, 5.514], [9.56, 9.794, 2.569], [4.563, 3.089, 0.039], [6.507, 9.465, 5.661], [2.021, 11.256, 1.204], [11.376, 9.127, 9.175], [1.744, 11.718, 10.381], [6.376, 3.889, 8.002], [6.784, 2.319, 3.372], [3.592, 9.984, 11.249], [1.969, 2.079, 3.73], [2.456, 9.223, 4.581], [1.552, 7.333, 9.844], [11.377, 1.525, 8.711], [10.412, 11.046, 6.988], [8.454, 7.627, 10.021], [4.46, 1.423, 1.85], [1.354, 9.981, 7.139], [3.627, 3.923, 2.508], [6.634, 5.292, 2.606], [8.626, 5.808, 0.378], [1.802, 5.242, 8.044], [1.772, 5.318, 0.035], [3.859, 7.052, 4.192]], "Si": [[2.088, 10.571, 11.488], [1.027, 9.69, 3.996], [10.296, 1.99, 7.522], [4.798, 10.362, 10.239], [2.987, 7.878, 5.295], [3.668, 2.79, 1.354], [0.335, 8.301, 10.394]]}}, "run_times": ["melt and quench on the learned potential PET-MAD-S 1.6 (with VASP's single points, to correct its pressure), 6 runs (99 to 104 atoms): 8,626 to 9,340 s each on 4 vCPUs (AMD EPYC).", "r²SCAN+rVV10 relaxation in VASP, 6 runs (99 to 104 atoms): 611 to 2,366 s each on 16 vCPUs (AMD EPYC, Intel Xeon).", "r²SCAN response to a field in VASP, 4 runs (99 to 102 atoms): 2,970 to 4,806 s each on 16 vCPUs (AMD EPYC, Intel Xeon).", "r²SCAN+rVV10 force constants in VASP, 4 runs (99 to 102 atoms): 629 to 920 s each on 16 vCPUs (AMD EPYC, Intel Xeon).", "r²SCAN+rVV10 elastic constants in VASP, 6 runs (99 to 104 atoms): 1,049 to 2,168 s each on 16 vCPUs (AMD EPYC, Intel Xeon).", "HSE06 levels in VASP, 4 runs (99 to 102 atoms): 397 to 1,471 s each on 16 vCPUs (AMD EPYC, Intel Xeon).", "r²SCAN optical spectrum in VASP, 4 runs (99 to 102 atoms): 1,097 to 1,396 s each on 16 vCPUs (AMD EPYC)."]}